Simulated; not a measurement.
{"material": "amorphous SiO₂/largely crystalline HfO₂ with an oxide layer of 75% Sc and 25% Nb", "family": "dipole layers between amorphous silica and largely crystalline hafnia", "design": {"dopant": "Sc", "codopant": "Nb", "share": 25}, "added_cations_1e14_per_cm2": {"Nb": 1.81, "Sc": 5.44}, "method": "Learned potentials made this structure. NEP89 quenched the two films, and PET-MAD relaxed them, and then, with every mass set to 25 u, melted the middle of the stack at 5000 K, held it at 3200 K for 4.5 ps, cooled it to 1400 K in 9 ps and then to 100 K, and relaxed it. r²SCAN at 500 eV (PAW, Γ point, dipole correction) then relaxed it for up to 12 steps, towards 0.12 eV/Å. Atoms tagged 0 stayed where the potentials put them, and those tagged 2 moved as one body. The undoped stacks' and crystalline oxides' values were calculated beforehand in the DFT code, with the same PAW files. A threshold shift is the vacuum step of a blank, which is the same stack with a layer of HfO₂, less this stack's.", "check_against_measurements": "This method missed its check: for six elements, differences between mean shifts were 0.32 V off, where 0.25 was allowed and predicting no change gives 0.44. That supports a large change's direction, and not its size. The other quantities are unchecked. No measured shift was compared for Nb. Measured with Sc alone, in other stacks: −0.05 V for a whole film of its oxide, with fixed charge taken out (Adachi et al., ECS Transactions 11(4), 157, 2007).", "limits": "There is no silicon channel, gate metal or fixed charge, and the layer was put at the interface by hand. The potentials have no explicit long-range electrostatics. PET-MAD's energies favour large dipoles more than r²SCAN's do, so it probably exaggerates differences between layers. The slab's free faces can set its gap. The melt's height is fixed by an assumed volume for each oxide, which the added thickness mostly repeats.", "note": "This is one small glass. Its step scatters from glass to glass by 0.6 to 1.2 V, depending on the layer, so only the mean of many is a prediction. A state's shares are as the DFT code divides it among the atoms, and another division would give other shares.", "zero_of_the_shifts": "The blank only adds HfO₂ to HfO₂, which should shift nothing, yet its vacuum step lies 0.26 ± 0.05 V from that of the stack with no layer, for an unknown cause. So the zero of these shifts is unsure by about that much, and those from the blank were mostly more negative than the measured ones. This layer's mean shift is negative from the blank and positive from the stack with no layer, so the calculation doesn't show which way it moves a threshold.", "threshold_shift_of_all_cells_V": {"mean": -0.209, "standard_error": 0.058, "cells": 128, "mean_from_the_stack_with_no_layer": 0.055}, "r2SCAN": {"vacuum_step_hafnia_less_silica_eV": -0.273, "slab_gap_eV": 3.579, "highest_filled_state_shares": {"O": 0.95, "Si": 0.0, "Hf": 0.05, "Sc": 0.0, "Nb": 0.0}, "lowest_empty_state_shares": {"O": 0.33, "Si": 0.0, "Hf": 0.09, "Sc": 0.01, "Nb": 0.57}, "threshold_shift_V": -1.354, "largest_force_left_eV_per_angstrom": 0.053, "dopants": {"Nb": {"effective_coordination_number": 5.18, "oxygen_bond_angstrom": 1.945, "share_of_its_oxygens_on_Si": 0.25, "share_of_its_oxygens_on_Hf": 0.67}, "Sc": {"effective_coordination_number": 4.67, "oxygen_bond_angstrom": 2.058, "share_of_its_oxygens_on_Si": 0.43, "share_of_its_oxygens_on_Hf": 0.48}}, "Si_O_Si_bridges": 40, "oxygens_on_one_Si": 17, "O_O_bonds": 0}, "structure_from_the_learned_potentials": {"cell_angstrom": [10.5, 10.5, 29.0], "elements": "O O O Si O Si Si Si O O O O O O Si O Si Si O O O O O O Si O Si O O Si Si Si O Si O O O Si Si O O O O O O O O Si O O O Si O Si O O O O O O Si O Si O Si O Si O Si O Si O O O O O O O Hf O O O O O O Hf Hf Hf O Hf O Hf O O Hf O O O O O O O O O O Hf O O Hf O O O O Hf O Hf Hf O O O O Hf O Hf O O Hf O O O Hf Hf O O Hf Hf Hf Hf O Hf Hf O O Hf Sc O O O Sc O O Sc O O O Sc Nb O O O O O Sc O Sc Nb", "tags": "1010001111111110011110001100010101011111001110111010111000000010011100001121121121221222111112221212112112221122111122222121122111112122222122211111111111111111111111", "positions_angstrom": [[6.724, 7.621, 11.361], [4.009, 0.845, 5.842], [1.846, 2.042, 11.954], [4.506, 9.771, 5.957], [3.148, 3.468, 6.31], [2.521, 4.906, 6.906], [3.964, 4.866, 9.719], [8.221, 2.006, 9.727], [7.809, 9.917, 12.173], [0.719, 8.547, 14.621], [6.448, 0.554, 14.449], [9.074, 3.886, 16.75], [2.818, 4.06, 10.536], [4.646, 0.407, 16.663], [7.639, 1.601, 14.819], [4.399, 2.02, 8.202], [7.486, 9.611, 6.149], [5.163, 2.332, 9.596], [3.006, 6.53, 14.663], [4.386, 2.016, 11.086], [2.54, 9.469, 15.831], [7.993, 0.663, 6.007], [10.472, 0.589, 6.392], [8.596, 8.468, 5.734], [7.414, 9.021, 10.876], [9.747, 5.659, 10.734], [9.773, 7.464, 6.29], [3.448, 8.718, 5.246], [9.188, 4.302, 8.42], [1.464, 0.819, 12.996], [3.411, 1.947, 6.905], [0.01, 6.832, 11.587], [0.634, 7.739, 5.401], [0.121, 4.223, 17.036], [2.069, 1.305, 7.563], [2.668, 10.199, 12.837], [1.149, 6.174, 12.53], [8.993, 0.579, 12.289], [3.127, 2.991, 11.718], [6.626, 1.69, 9.608], [2.666, 6.396, 6.198], [0.243, 10.16, 8.788], [8.688, 8.797, 9.9], [5.274, 3.927, 9.549], [1.003, 4.409, 15.676], [9.349, 5.873, 6.218], [6.152, 9.67, 9.99], [0.896, 9.078, 16.261], [0.531, 7.89, 10.404], [8.902, 1.745, 8.286], [8.434, 1.074, 16.142], [9.834, 4.478, 6.931], [4.642, 6.021, 10.65], [8.672, 4.848, 9.864], [8.317, 3.42, 10.512], [1.863, 9.152, 7.086], [10.144, 7.732, 7.867], [6.03, 9.548, 5.376], [9.42, 3.087, 6.126], [0.948, 4.583, 7.08], [9.185, 1.55, 6.686], [3.348, 5.159, 8.263], [6.099, 6.634, 10.23], [7.209, 9.273, 7.712], [2.166, 7.961, 5.972], [7.606, 8.585, 14.873], [10.174, 8.664, 9.238], [7.302, 5.679, 9.766], [1.078, 0.036, 7.448], [4.611, 9.432, 7.555], [5.838, 8.989, 8.51], [5.655, 7.423, 8.898], [2.886, 7.584, 19.942], [4.018, 4.056, 16.166], [1.657, 4.208, 23.702], [5.979, 0.708, 20.142], [9.245, 9.625, 18.469], [4.096, 0.699, 23.751], [1.765, 2.47, 19.591], [8.24, 4.297, 19.646], [1.692, 2.462, 21.745], [8.197, 6.37, 17.668], [1.656, 0.708, 23.698], [6.909, 7.703, 23.702], [8.366, 1.218, 19.274], [5.534, 4.202, 22.228], [0.286, 4.205, 22.226], [8.202, 5.952, 23.326], [0.655, 4.166, 20.201], [7.124, 2.726, 19.736], [0.734, 0.644, 19.863], [2.774, 1.036, 15.969], [6.968, 3.06, 15.058], [4.099, 4.201, 23.752], [5.533, 0.701, 22.229], [9.347, 0.704, 23.754], [6.107, 9.562, 18.261], [1.694, 9.453, 21.744], [5.761, 2.409, 18.208], [9.35, 4.203, 23.752], [5.035, 7.865, 16.647], [1.211, 8.36, 17.763], [9.665, 2.456, 21.936], [3.508, 6.074, 17.966], [0.427, 5.599, 17.984], [8.2, 9.451, 23.327], [9.67, 9.456, 21.938], [4.417, 2.451, 21.938], [7.54, 9.689, 19.636], [0.394, 7.611, 20.045], [6.944, 5.954, 21.743], [9.668, 5.954, 21.933], [4.688, 9.114, 14.174], [4.467, 4.006, 18.218], [5.673, 7.435, 20.029], [9.679, 7.554, 18.277], [8.199, 2.453, 23.329], [4.419, 9.45, 21.936], [6.945, 9.448, 21.745], [6.908, 4.205, 23.699], [1.658, 7.702, 23.696], [9.65, 1.062, 17.692], [1.695, 5.95, 21.74], [1.668, 9.245, 19.606], [3.421, 9.656, 18.653], [4.419, 5.951, 21.936], [0.283, 0.707, 22.228], [9.491, 7.633, 12.584], [5.979, 5.295, 17.658], [5.663, 4.28, 20.052], [4.417, 7.889, 18.613], [1.809, 5.811, 19.57], [9.35, 7.701, 23.748], [5.864, 5.398, 14.848], [0.286, 7.702, 22.224], [5.537, 7.7, 22.229], [2.95, 5.95, 23.324], [2.949, 2.453, 23.327], [4.099, 7.7, 23.752], [7.13, 5.936, 19.44], [2.95, 9.45, 23.326], [6.942, 2.452, 21.746], [6.906, 0.702, 23.699], [4.441, 6.11, 15.987], [2.728, 8.512, 14.063], [3.007, 4.144, 19.56], [3.079, 2.086, 17.741], [9.802, 8.354, 16.372], [5.036, 3.5, 14.567], [3.455, 1.274, 19.966], [8.207, 7.731, 19.769], [7.605, 5.043, 16.13], [8.999, 1.064, 10.757], [1.43, 1.413, 14.483], [3.468, 3.866, 13.06], [1.868, 5.032, 14.01], [9.187, 7.783, 14.516], [4.056, 1.649, 14.424], [8.907, 6.054, 14.907], [0.709, 0.18, 16.757], [8.563, 1.615, 13.452], [0.477, 2.769, 17.886], [4.778, 0.281, 13.232], [0.026, 0.148, 12.581], [5.949, 9.486, 15.797], [4.642, 0.751, 18.622]]}, "structure_after_r2SCAN": {"cell_angstrom": [10.5, 10.5, 29.0], "elements": "O O O Si O Si Si Si O O O O O O Si O Si Si O O O O O O Si O Si O O Si Si Si O Si O O O Si Si O O O O O O O O Si O O O Si O Si O O O O O O Si O Si O Si O Si O Si O Si O O O O O O O Hf O O O O O O Hf Hf Hf O Hf O Hf O O Hf O O O O O O O O O O Hf O O Hf O O O O Hf O Hf Hf O O O O Hf O Hf O O Hf O O O Hf Hf O O Hf Hf Hf Hf O Hf Hf O O Hf Sc O O O Sc O O Sc O O O Sc Nb O O O O O Sc O Sc Nb", "tags": "1010001111111110011110001100010101011111001110111010111000000010011100001121121121221222111112221212112112221122111122222121122111112122222122211111111111111111111111", "positions_angstrom": [[6.673, 7.553, 11.341], [4.009, 0.845, 5.842], [1.817, 1.729, 11.65], [4.506, 9.771, 5.957], [3.148, 3.468, 6.31], [2.521, 4.906, 6.906], [3.938, 4.784, 9.709], [8.221, 1.973, 9.724], [7.843, 9.759, 12.12], [0.685, 8.115, 14.31], [6.437, 0.19, 14.178], [9.053, 3.457, 16.361], [2.791, 3.878, 10.41], [4.605, -0.001, 16.3], [7.603, 1.206, 14.686], [4.399, 2.02, 8.202], [7.486, 9.611, 6.149], [5.188, 2.286, 9.571], [2.987, 6.17, 14.421], [4.396, 1.862, 10.99], [2.518, 9.075, 15.429], [7.993, 0.663, 6.007], [10.472, 0.589, 6.392], [8.596, 8.468, 5.734], [7.419, 8.908, 10.834], [9.841, 5.568, 10.619], [9.773, 7.464, 6.29], [3.448, 8.718, 5.246], [9.188, 4.302, 8.42], [1.492, 0.47, 12.679], [3.411, 1.947, 6.905], [0.079, 6.774, 11.434], [0.634, 7.739, 5.401], [0.082, 3.784, 16.692], [2.069, 1.305, 7.563], [2.668, 9.847, 12.472], [1.284, 6.185, 12.328], [9.037, 0.38, 12.204], [3.059, 2.74, 11.549], [6.642, 1.647, 9.547], [2.666, 6.396, 6.198], [0.243, 10.16, 8.788], [8.678, 8.714, 9.84], [5.282, 3.883, 9.58], [0.989, 3.999, 15.355], [9.349, 5.873, 6.218], [6.156, 9.638, 10.0], [0.9, 8.661, 15.91], [0.592, 7.871, 10.305], [8.902, 1.745, 8.286], [8.332, 0.61, 16.009], [9.834, 4.478, 6.931], [4.59, 5.971, 10.62], [8.664, 4.809, 9.856], [8.309, 3.384, 10.513], [1.863, 9.152, 7.086], [10.144, 7.732, 7.867], [6.03, 9.548, 5.376], [9.42, 3.087, 6.126], [0.948, 4.583, 7.08], [9.185, 1.55, 6.686], [3.348, 5.159, 8.263], [6.058, 6.574, 10.209], [7.209, 9.273, 7.712], [2.166, 7.961, 5.972], [7.5, 8.12, 14.617], [10.181, 8.662, 9.217], [7.29, 5.64, 9.768], [1.078, 0.036, 7.448], [4.611, 9.432, 7.555], [5.838, 8.989, 8.51], [5.655, 7.423, 8.898], [2.865, 7.167, 19.584], [3.996, 3.632, 15.829], [1.627, 3.75, 23.305], [5.934, 0.239, 19.758], [9.262, 9.152, 18.189], [4.066, 0.241, 23.355], [1.754, 2.037, 19.214], [8.209, 3.826, 19.208], [1.662, 2.003, 21.348], [8.175, 5.932, 17.27], [1.626, 0.25, 23.301], [6.879, 7.244, 23.306], [8.335, 0.727, 18.998], [5.504, 3.744, 21.832], [0.256, 3.747, 21.83], [8.172, 5.493, 22.93], [0.632, 3.722, 19.802], [7.097, 2.258, 19.348], [0.67, 0.222, 19.427], [2.747, 0.622, 15.632], [6.898, 2.65, 14.9], [4.069, 3.743, 23.356], [5.503, 0.242, 21.833], [9.317, 0.246, 23.357], [6.078, 9.127, 17.874], [1.664, 8.995, 21.347], [5.723, 1.955, 17.846], [9.32, 3.745, 23.355], [4.985, 7.444, 16.294], [1.212, 7.883, 17.375], [9.635, 1.998, 21.54], [3.484, 5.623, 17.634], [0.39, 5.159, 17.627], [8.17, 8.993, 22.931], [9.64, 8.998, 21.542], [4.387, 1.993, 21.542], [7.505, 9.204, 19.271], [0.389, 7.162, 19.657], [6.914, 5.496, 21.346], [9.638, 5.495, 21.536], [4.645, 8.713, 13.818], [4.444, 3.566, 17.866], [5.669, 7.012, 19.644], [9.664, 7.088, 17.913], [8.169, 1.995, 22.932], [4.389, 8.992, 21.539], [6.915, 8.989, 21.348], [6.878, 3.747, 23.302], [1.628, 7.244, 23.299], [9.677, 0.581, 17.47], [1.665, 5.492, 21.343], [1.651, 8.811, 19.212], [3.377, 9.194, 18.208], [4.389, 5.493, 21.539], [0.253, 0.248, 21.832], [9.444, 7.473, 12.351], [5.949, 4.873, 17.273], [5.647, 3.83, 19.664], [4.381, 7.442, 18.252], [1.801, 5.373, 19.195], [9.32, 7.243, 23.352], [5.835, 4.971, 14.458], [0.256, 7.244, 21.827], [5.507, 7.242, 21.832], [2.92, 5.492, 22.928], [2.919, 1.994, 22.931], [4.069, 7.242, 23.356], [7.112, 5.474, 19.044], [2.92, 8.991, 22.93], [6.912, 1.993, 21.349], [6.876, 0.244, 23.302], [4.46, 5.675, 15.655], [2.678, 8.077, 13.657], [2.995, 3.696, 19.215], [3.07, 1.673, 17.42], [9.754, 7.993, 16.056], [5.009, 3.067, 14.263], [3.383, 0.729, 19.62], [8.196, 7.245, 19.397], [7.592, 4.614, 15.741], [8.965, 0.998, 10.727], [1.417, 1.038, 14.168], [3.338, 3.585, 12.902], [1.792, 4.777, 13.76], [9.121, 7.401, 14.266], [4.014, 1.252, 14.07], [8.922, 5.628, 14.501], [0.703, -0.253, 16.436], [8.678, 1.337, 13.441], [0.462, 2.338, 17.522], [4.782, -0.12, 12.919], [0.044, -0.178, 12.292], [5.895, 9.07, 15.493], [4.6, 0.294, 18.263]]}, "run_times": ["melt and quench of 2 cells with the learned potential PET-MAD, 64 runs (166 atoms): 2,977 to 4,756 s each on 4 vCPUs (AMD EPYC, Intel Xeon).", "r²SCAN relaxation, 128 runs (166 atoms): 106 to 1,069 s each on 16 vCPUs (AMD EPYC, Intel Xeon).", "HSE06 single point, 4 runs (166 atoms): 467 to 502 s each on 16 vCPUs (AMD EPYC)."]}